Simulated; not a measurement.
{"formula": "Sc4ZrN4", "space_group": "I4/m", "property": "plasma frequency and Fermi velocity", "method": {"name": "r²SCAN", "program": "The DFT code and BoltzTraP2 26.3.1", "known_error": "In our tests on 28 metals, its plasma frequencies missed the measured ones by 13% in the median and were mostly too high, most of all in the magnets Fe and FeSn, at 1.7 and 2.6 times the measured."}, "notes": ["BoltzTraP2 interpolated the bands from 282 irreducible k-points. The sums over the Fermi surface are at 300 K, without spin–orbit coupling. The plasma frequency is Drude's, unscreened. All electrons are taken to have one mean free path λ, which isn't calculated. Correlations that make electrons heavier are left out."], "values": {"plasma_frequency_eV": 3.26, "rms_fermi_velocity_1e5_m_per_s": 4.53, "resistivity_times_mean_free_path_1e-16_ohm_m2": 22.6, "lowest_plasma_frequency_eV": 2.54, "highest_plasma_frequency_eV": 3.56, "resistivity_times_mean_free_path_along_best_axis_1e-16_ohm_m2": 20.5, "resistivity_times_mean_free_path_along_worst_axis_1e-16_ohm_m2": 28.4}, "structure": {"cell": {"a": 7.193, "c": 4.499}, "sites": [["Sc", "8h", 0.1865, 0.3908, 0], ["Zr", "2a", 0, 0, 0], ["N", "8h", 0.0983, 0.7033, 0]], "relaxed_in": "r²SCAN", "starting_structure": "a calculated one from the Alexandria database"}, "ground_state": {"method": "r²SCAN", "program": "dft", "energy_above_hull_meV_per_atom": 52, "magnetic_order": "none"}, "notes_on_the_results": {"notes": ["The plasma frequency is 3.56 eV in the ab plane and 2.54 along c, with a root mean square of 3.26.", "The resistivity times λ is 20.5 × 10⁻¹⁶ Ω m² in the ab plane and 28.4 along c, with a harmonic mean of 22.6."]}, "run_times": {"this_property": ["r²SCAN single point with band energies (9 atoms, 384 k-points, bands at 112 k-points): 13 s on 4 vCPUs (AMD EPYC).", "r²SCAN single point with band energies, 2 runs (9 atoms, 384 k-points): 7 s (bands at 282 k-points) and 9 s (bands at 320 k-points) on 16 vCPUs (AMD EPYC).", "BoltzTraP2, band interpolation and Boltzmann transport, 2 runs (9 atoms, 3 bands): 4 s (112 irreducible k-points) and 5 s (282 irreducible k-points) on 4 vCPUs (Intel Xeon).", "Together these used 5.7 vCPU-minutes."]}}